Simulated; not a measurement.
{"formula": "LaFe4B", "space_group": "P6/mmm", "property": "Bader charges", "method": {"name": "r²SCAN, with Bader's analysis of the density", "program": "our DFT code", "known_error": "In our tests on over 100 crystals, our DFT code's and VASP's mean charges of an element differed by 0.01 e in the median, and by about 0.3 e at most, in perchlorates, where our DFT code's match a calculation with all the electrons."}, "notes": ["Sites are numbered by element in the order of the structure's list, and are given only where an element's atoms differ by 0.05 e or more.", "A Bader charge is not an oxidation state: in a salt it's usually smaller, and in an alloy it also counts how the atoms share the space.", "Our own script averages the atoms' charges, and gives any maximum of the density on a bond between two like atoms of a non-metal or metalloid to those atoms.", "Electrons between the atoms, as in an electride, count as an atom's unless the density has a maximum there.", "The remaining notes are on the crystal's structure and ground state.", "r²SCAN puts the magnetic metals Cr, Fe and Co too low in energy beside many of their compounds, so one that has been made can seem unstable, most of all where that element is among its competing phases.", "r²SCAN can give a metal moments that are too large, or that the real one lacks, and can choose the wrong order."], "caution": "The crystal's structure or ground state is in some doubt; see the notes after the results.", "values": {"mean_charges_e": {"La": 1.32, "Fe": -0.1, "B": -0.9}, "charges_of_unlike_sites_e": {"La1": 1.35, "La2": 1.29, "Fe1": -0.2, "Fe2": -0.07}, "mean_basin_volumes_Å3": {"La": 19.7, "Fe": 13.6, "B": 10.2}}, "structure": {"cell": {"a": 5.23, "c": 7.113}, "sites": [["La", "1a", 0, 0, 0], ["La", "1b", 0, 0, 0.5], ["Fe", "2c", "1/3", "2/3", 0], ["Fe", "6i", 0.5, 0, 0.2875], ["B", "2d", "1/3", "2/3", 0.5]], "relaxed_in": "r²SCAN", "starting_structure": "a calculated one from the Alexandria database"}, "ground_state": {"method": "r²SCAN", "program": "our DFT code", "energy_above_hull_meV_per_atom": 105, "magnetic_order": "ferromagnetic", "kind_of_order_is_decided_in_this_method": false}, "notes_on_the_results": {"notes": ["The remaining notes are on the crystal's structure and ground state.", "The magnetic order is undecided, since the lowest states are too close to rank with confidence."]}, "run_times": {"this_property": ["Our DFT code, r²SCAN single point with Bader charges (12 atoms, 800 k-points, spin-polarised): 31 s on 16 vCPUs (AMD EPYC)."]}}